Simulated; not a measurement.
{"material": "amorphous Hf₆₁Al₂₂Sc₉Y₈ oxynitride with 9% N", "family": "amorphous high-κ oxides", "design": {"base": "Hf", "second": "Y", "second_percent": 8, "third": "Al", "third_percent": 22, "fourth": "Sc", "fourth_percent": 9, "nitrogen": 9}, "nominal_atomic_percent": {"Al": 8.07, "Hf": 22.37, "N": 5.7, "O": 57.63, "Sc": 3.3, "Y": 2.93}, "method": "One cell of this glass, which learned potentials quenched from the melt and DFT then relaxed. One cell's values scatter about the glass's. Springs kept the hot anions from pairing. So fast a quench leaves more disorder than a real glass has, and the composition may really crystallise or unmix. VASP then calculated the cells in r²SCAN+rVV10 at one k-point, without spin. A cell counts as relaxed if no force is over 0.15 eV/Å. A learned potential proposes how the ions follow a strain or a field, and directions in which it slides are pinned. That can leave one cell's modulus a fifth too high. The moduli are Voigt's averages, an upper bound. Neighbours are counted within 1.32 times the cation's usual distance to its three nearest anions, and their means are over the cations. The mean bond length averages each kind of bond's median. The formation energy is from the elements' crystals and molecules, whose runs had their own cutoff and k-meshes, with no correction. The electrons' responses are plain r²SCAN's. The spectrum is of independent electrons on a finer mesh, with the empty bands raised by HSE06's shift. Tauc's line is fitted where α is 30,000 to 200,000 per cm, and no gap is given where it ends well below the cells' lowest transitions. The index is at 633 nm, from ε∞ in a finite field, with that spectrum's dispersion.", "check_against_measurements": {"summary": "Against measurements on dense films and bulk glasses of oxides and oxynitrides, this method's mean error, and its root-mean-square error in a change, were: density 1% low and 5% (45 cases); Young's modulus 18% low and 21% (29 cases); index 1% high and 3% (34 cases); dielectric constant κ 3% low and 37% (76 cases); Tauc gap 13% low and 23% (31 cases, and 1 with no value). Over amorphous materials of all sorts, they were 1% high and 2% for 50 bond lengths, and 1% high and 13% for 53 coordination numbers. No formation energy or thermal conductivity was compared.", "properties": {"density": {"bar": "met", "least_change_taken_as_resolved": "12%"}, "Young's modulus": {"bar": "missed, with an error in a change of 21% (23% among films), against a bar of 11% and 64% for predicting no change", "least_change_taken_as_resolved": "26%"}, "refractive index": {"bar": "missed, with an error in a change of 4.1% among films, against a bar of 3.5% and 19% for predicting no change", "least_change_taken_as_resolved": "7%"}, "dielectric constant κ": {"bar": "missed, with an error in a change of 37% (45% among films), against a bar of 15% and 90% for predicting no change", "least_change_taken_as_resolved": "57%"}, "Tauc gap": {"bar": "missed, with an error in a change of 23%, against a bar of 9% and 39% for predicting no change", "least_change_taken_as_resolved": "26%"}, "mean bond length": {"bar": "missed, with an error in a change of 2.7% among films, against a bar of 2% and 22% for predicting no change", "least_change_taken_as_resolved": "4%"}, "mean coordination number": {"bar": "missed, with an error in a change of 13% (15% among films), against a bar of 10% and 69% for predicting no change", "least_change_taken_as_resolved": "17%"}}}, "atoms_in_the_cell": {"Al": 8, "Hf": 22, "N": 5, "O": 59, "Sc": 4, "Y": 3}, "density_g_per_cm3": 7.502, "youngs_modulus_gpa": 142.177, "mean_coordination": 5.811, "mean_bond_length_angstrom": 2.088, "formation_energy_ev_per_atom": -3.456, "bulk_modulus_gpa": 124.95, "shear_modulus_gpa": 54.252, "failures": [], "structure_from_the_learned_potential": {"cubic_cell_side_angstrom": 10.783, "positions_angstrom": {"Al": [[3.612, 5.257, 9.749], [9.552, 6.528, 9.753], [4.253, 5.853, 3.188], [0.885, 4.542, 0.799], [8.356, 9.019, 10.491], [2.117, 6.841, 1.253], [5.91, 3.297, 9.473], [4.145, 0.679, 1.625]], "Hf": [[2.686, 9.591, 9.98], [8.262, 9.029, 5.948], [7.135, 1.425, 0.779], [7.4, 9.22, 2.917], [0.454, 3.865, 3.701], [5.714, 10.294, 9.274], [10.386, 10.078, 8.033], [5.066, 7.504, 5.617], [9.358, 3.866, 6.017], [7.696, 5.703, 4.046], [1.52, 9.085, 6.028], [1.604, 1.938, 6.172], [3.878, 2.35, 4.004], [7.689, 1.928, 4.041], [8.545, 4.177, 0.939], [2.797, 2.019, 9.797], [2.747, 9.09, 2.913], [6.467, 6.437, 8.417], [4.909, 10.658, 5.513], [2.733, 5.25, 6.259], [10.625, 1.565, 0.217], [6.433, 6.766, 0.775]], "N": [[9.759, 2.527, 4.426], [0.929, 4.139, 5.926], [0.571, 0.225, 6.424], [7.921, 5.821, 1.985], [4.184, 3.546, 9.854]], "O": [[5.635, 10.3, 7.248], [1.192, 9.512, 4.119], [9.744, 5.245, 4.134], [9.745, 3.216, 7.861], [8.456, 10.391, 7.443], [2.531, 5.269, 0.414], [3.866, 0.131, 3.362], [6.533, 4.389, 8.279], [3.482, 6.315, 4.77], [8.078, 2.704, 2.203], [3.612, 4.149, 3.102], [1.998, 2.552, 7.993], [6.553, 3.487, 0.342], [6.919, 3.842, 4.183], [5.406, 0.411, 0.408], [6.905, 8.214, 9.802], [5.802, 6.452, 4.115], [6.013, 8.353, 1.856], [9.713, 8.332, 9.534], [5.189, 2.105, 2.362], [1.427, 0.474, 10.258], [3.867, 3.625, 5.707], [7.75, 10.638, 10.34], [8.584, 10.508, 4.541], [6.855, 7.731, 6.828], [3.045, 2.014, 1.081], [0.98, 3.295, 10.252], [2.476, 5.386, 8.371], [5.727, 1.641, 4.942], [10.568, 5.919, 8.49], [3.437, 7.27, 2.389], [3.571, 8.974, 5.327], [7.892, 5.253, 6.126], [10.57, 3.383, 1.675], [8.78, 2.452, 10.489], [7.862, 2.409, 6.307], [4.847, 6.069, 7.028], [1.517, 9.176, 8.22], [1.806, 7.146, 6.547], [3.137, 9.951, 1.168], [1.73, 2.185, 4.006], [3.8, 0.454, 9.163], [5.154, 5.532, 1.653], [6.468, 1.696, 9.009], [6.215, 9.189, 4.728], [8.683, 8.558, 1.391], [10.016, 0.82, 9.164], [1.108, 8.135, 1.989], [10.277, 0.487, 1.759], [4.389, 8.839, 9.387], [2.061, 7.627, 10.358], [10.176, 8.588, 6.441], [8.469, 7.796, 4.097], [3.314, 1.048, 5.785], [7.918, 5.898, 9.957], [1.076, 5.494, 2.387], [10.255, 5.665, 0.374], [7.247, 0.384, 2.535], [5.098, 6.238, 9.877]], "Sc": [[0.66, 4.05, 8.346], [1.352, 7.134, 8.504], [8.38, 1.668, 8.289], [4.493, 3.638, 1.247]], "Y": [[10.056, 7.026, 2.458], [10.592, 0.457, 3.859], [6.06, 3.739, 6.233]]}}, "structure_relaxed_by_dft": {"cubic_cell_side_angstrom": 10.744, "positions_angstrom": {"Al": [[3.593, 5.269, 9.68], [9.548, 6.498, 9.706], [4.278, 5.88, 3.107], [0.9, 4.509, 0.808], [8.361, 8.997, 10.411], [2.092, 6.837, 1.215], [5.883, 3.232, 9.407], [4.152, 0.692, 1.636]], "Hf": [[2.668, 9.568, 10.011], [8.168, 9.013, 5.958], [7.105, 1.425, 0.824], [7.405, 9.185, 2.892], [0.43, 3.849, 3.7], [5.692, 10.269, 9.217], [10.311, 10.027, 7.921], [5.06, 7.43, 5.572], [9.303, 3.854, 6.027], [7.675, 5.688, 4.031], [1.885, 9.412, 6.089], [1.703, 1.951, 6.188], [3.856, 2.405, 3.869], [7.631, 1.949, 4.019], [8.52, 4.186, 0.889], [2.783, 2.005, 9.813], [2.732, 9.047, 2.948], [6.514, 6.324, 8.333], [4.931, 10.584, 5.408], [2.719, 5.266, 6.238], [10.556, 1.531, 0.261], [6.445, 6.804, 0.713]], "N": [[9.681, 2.559, 4.378], [0.912, 4.134, 5.95], [0.478, 0.34, 6.372], [7.905, 5.806, 1.971], [4.159, 3.544, 9.786]], "O": [[5.54, 10.093, 7.175], [1.219, 9.499, 4.209], [9.725, 5.247, 4.154], [9.708, 3.188, 7.868], [8.341, 10.411, 7.43], [2.525, 5.264, 0.394], [3.847, 0.232, 3.393], [6.583, 4.291, 8.244], [3.5, 6.202, 4.709], [8.026, 2.731, 2.196], [3.657, 4.18, 3.043], [1.998, 2.534, 8.02], [6.527, 3.463, 0.299], [6.822, 3.853, 4.184], [5.35, 0.514, 0.36], [6.954, 8.133, 9.691], [5.8, 6.474, 4.029], [5.989, 8.366, 1.821], [9.73, 8.288, 9.503], [5.256, 2.13, 2.34], [1.44, 0.494, 10.372], [3.677, 3.41, 5.731], [7.654, 10.579, 10.326], [8.518, 10.499, 4.539], [6.797, 7.657, 6.775], [3.065, 2.073, 1.165], [0.972, 3.262, 10.236], [2.436, 5.407, 8.324], [5.592, 1.678, 4.975], [10.516, 5.906, 8.399], [3.416, 7.252, 2.343], [3.669, 8.872, 5.007], [7.825, 5.241, 6.127], [10.537, 3.357, 1.682], [8.721, 2.418, 10.447], [7.817, 2.404, 6.255], [4.874, 5.882, 6.921], [1.519, 9.27, 8.211], [2.072, 7.327, 6.548], [3.158, 9.951, 1.224], [1.749, 2.165, 4.041], [3.747, 0.434, 9.101], [5.159, 5.56, 1.57], [6.396, 1.646, 8.865], [6.227, 9.126, 4.689], [8.636, 8.484, 1.347], [9.955, 0.712, 9.211], [1.106, 8.138, 1.993], [10.112, 0.479, 1.812], [4.412, 8.82, 9.556], [2.001, 7.608, 10.283], [10.002, 8.52, 6.534], [8.455, 7.771, 4.077], [3.088, 0.436, 6.05], [7.928, 5.816, 9.925], [1.078, 5.474, 2.382], [10.251, 5.622, 0.35], [7.139, 0.384, 2.572], [5.106, 6.211, 9.746]], "Sc": [[0.658, 4.048, 8.338], [1.295, 7.203, 8.384], [8.357, 1.652, 8.289], [4.55, 3.663, 1.188]], "Y": [[10.033, 7.007, 2.483], [10.535, 0.449, 3.938], [5.97, 3.691, 6.23]]}}, "run_times": ["melt and quench on the learned potential PET-MAD-S 1.6 (with VASP's single points, to correct its pressure), 6 runs (98 to 101 atoms): 4,717 to 7,023 s each on 4 vCPUs (AMD EPYC, Intel Xeon).", "r²SCAN+rVV10 relaxation in VASP, 6 runs (98 to 101 atoms): 639 to 2,450 s each on 16 vCPUs (AMD EPYC).", "r²SCAN response to a field in VASP, 4 runs (98 to 101 atoms): 1,404 to 2,978 s each on 16 vCPUs (AMD EPYC, Intel Xeon).", "r²SCAN+rVV10 force constants in VASP, 4 runs (98 to 101 atoms): 682 to 1,915 s each on 16 vCPUs (AMD EPYC).", "r²SCAN+rVV10 elastic constants in VASP, 6 runs (98 to 101 atoms): 855 to 3,315 s each on 16 vCPUs (AMD EPYC).", "HSE06 levels in VASP, 4 runs (98 to 101 atoms): 245 to 401 s each on 16 vCPUs (AMD EPYC, Intel Xeon).", "r²SCAN optical spectrum in VASP, 4 runs (98 to 101 atoms): 664 to 1,474 s each on 16 vCPUs (AMD EPYC)."]}